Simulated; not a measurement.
{"formula": "NaPr(SeO4)2", "space_group": "P-1", "property": "point defect", "of": {"defect": "interstitial Pr"}, "method": {"name": "r²SCAN supercell at one k-point, searched from several starting structures in PBEsol, corrected for its size, and set against HSE06's band edges, with the 4f electrons of Pr held in the core, as many as Pr³⁺ has", "program": "VASP 6.6.1, with our DFT code for the band edges and the permittivity, and pydefect 0.10.1 for the correction", "known_error": "This sort of defect wasn't checked systematically, but donors' levels deeper than 0.1 eV were 0.4 eV from measured ones on average, and anion vacancies' 0.6 eV; any level at which the 4f shell of Pr gains or loses an electron is missing, and so is any charge that needs one; formation energies were 0.5 eV off for Schottky and Frenkel pairs, nearly all in halides, and a like calculation of neutral oxygen vacancies was 0.8 eV off."}, "notes": ["Charges from +3 to −1 were calculated, in a supercell of 72 atoms whose images lie 9.7 Å apart. There, at one mean-value k-point, away from Γ, VASP relaxed 13 defect structures with PBEsol, and then, with r²SCAN, the best at each charge that the defect held. A relaxation stops, often at its first step in the second functional, once it is predicted to gain under 4 meV more in the first or 8 meV in the second, and that gain is counted. One that runs out of steps may have up to 50 meV left. The size correction (after Kumagai and Oba) uses a static permittivity of 6.9 to 9.5 by axis.", "The remaining notes are on the crystal's structure and ground state.", "Pr is calculated as trivalent, with its 4f electrons held in the core, so their moment and levels are left out. Its PAW file is pslibrary's, regenerated with an added f projector that was set by agreement with VASP.", "Pr's filled 4f level can really lie above the anions' bands, and narrow the gap greatly.", "The gap in r²SCAN is usually too narrow, unless a real 4f level lies inside it."], "caution": "Some of these results are doubtful; see the notes after them.", "structure": {"cell": {"a": 6.611, "b": 7.158, "c": 7.382, "alpha": 80.85, "beta": 82.91, "gamma": 89.58}, "sites": [["Na", "2i", 0.0723, 0.1915, 0.2171], ["Pr", "2i", 0.3566, 0.694, 0.3009], ["Se", "2i", 0.1339, 0.3146, 0.7162], ["Se", "2i", 0.4274, 0.7856, 0.7883], ["O", "2i", 0.0058, 0.8534, 0.3381], ["O", "2i", 0.0327, 0.5161, 0.2613], ["O", "2i", 0.2575, 0.2443, 0.8932], ["O", "2i", 0.2725, 0.7972, 0.9784], ["O", "2i", 0.2859, 0.7865, 0.6201], ["O", "2i", 0.3213, 0.3871, 0.5481], ["O", "2i", 0.4096, 0.0356, 0.2593], ["O", "2i", 0.4358, 0.4052, 0.1812]], "relaxed_in": "r²SCAN", "starting_structure": "a calculated one from the Materials Project"}, "values": {"stable_charges": null, "transition_levels": null, "formation_energy_with_fermi_level_at_valence_band_top_eV": null, "formation_energy_with_fermi_level_in_mid_gap_eV": null}, "ground_state": {"method": "r²SCAN", "program": "our DFT code", "energy_above_hull_meV_per_atom": 0, "magnetic_order_without_4f_moments": "none"}, "notes_on_the_results": {"notes": ["The band edges are HSE06's, by our DFT code, 5.8 eV apart. Aligned by the mean electrostatic potential, HSE06's valence-band top lies 0.84 eV below r²SCAN's, and its conduction-band bottom 0.49 eV above r²SCAN's, whose gap is 4.45 eV with the supercell's settings. The 4f electrons of Pr are held in the core, so any band edge, level or trapping that they would bring is left out. Unless it is said below, a deep level stays put while those edges move, so its depth changes by that edge's shift.", "The defect's levels aren't settled, since at a charge of +3 and +1 the whole cell rearranged. Started from the same rearrangement, the perfect supercell gains nothing that matters in PBEsol, so the rearrangement is the defect's own, and reaches too far for this cell.", "The study goes on without counting those runs of the defect, so none of the numbers below is settled. As the Fermi level rises through the gap, the defect's charge goes from +3 to +1, then −1. (+3/+1) lies 2.22 eV above the valence-band top and 3.56 eV below the conduction-band bottom. It takes more than one electron at once (negative U), and there the charge +2 lies 0.28 eV higher. (+1/−1) lies 3.61 eV above the valence-band top and 2.17 eV below the conduction-band bottom. It takes more than one electron at once, but there the charge 0 lies 0.06 eV higher, so near that a negative U isn't shown.", "At a charge of +3, it has 8 O at 2.42 to 2.64 Å, and one Na atom has moved 2.2 Å away from it. At a charge of +1, it has 6 O at 2.22 to 2.61 Å, and one Na atom has moved 1.4 Å away from it. At a charge of −1, it has 6 O at 2.19 to 2.53 Å, and 2 Na atoms have moved 1.3 Å away from it.", "Formation energy, not settled: 3.04 eV with the Fermi level in mid-gap (−4.30 eV at the valence-band top and 1.58 eV at the conduction-band bottom), with a chemical potential, counted from the element at 0 K, of −8.76 eV for Pr, in equilibrium with solid Na₂SeO₄ from the Materials Project, solid Pr₂(SeO₃)₃ from the Materials Project and solid Pr₂O₂(SeO₄) (structure by analogy). By these energies the crystal can't form from O₂ at 1000 K and 1 bar (−1.10 eV for O), so the growth that needs the least of that gas is taken, whether or not it is the best. Under the conditions that favour it least, it costs 1.28 eV more. Where the energy is below zero, the defect would form until it had moved the Fermi level. The competing phases have Pr only as trivalent, so a real phase with another valence could raise the defect's least cost.", "At a charge of +3 the defect can capture an electron from the conduction-band bottom, which frees 3.28 eV. Its luminescence isn't settled, since its levels aren't, so these numbers are only for information. The atoms then move, by 7.2 amu^½ Å in mass-weighted distance, and give 2.18 eV to phonons, so the emission peaks at 1.10 eV. Of that relaxation, 0.37 eV is the correction for the cell's size, mostly for the ions' polarisation beyond it. The motion and its forces are only those within the cell. By the forces that set off that motion, the phonons' mean energy is 26 meV, and so the Huang–Rhys factor is 84. That makes the band 0.56 eV wide at half its height in the cold, and 0.82 eV at 300 K. The two states' parabolas cross 0.14 eV up, which is the classical barrier to capture without light. Any error in HSE06's gap passes into these energies. This capture is at the level (+3/+2), 2.50 eV above the valence-band top and 3.28 eV below the conduction-band bottom. That isn't among the levels above, since the state at a charge of +2 misses being stable by 0.28 eV where it comes nearest. In that state, with one unpaired electron and 88% of the atoms' spin on two O and one Se, it has 7 O at 2.30 to 2.69 Å, and one Na atom has moved 2.1 Å away from it.", "At a charge of +3 and +1 at least one starting structure didn't settle, or rearranged the whole cell, and is left out.", "These further numbers aren't settled. States at a charge of +3 and +1 aren't counted, since the whole cell rearranged. If they are counted, then by r²SCAN's own states, at +3, +2, +1, 0 and −1, (+3/+1) lies 2.69 eV above the valence-band top, and (+1/−1) lies 1.88 eV below the conduction-band bottom. The formation energy in mid-gap is then 2.45 eV, under the conditions of growth that favour the defect most.", "Each charge's spin was chosen at a k-point that splits degenerate levels, and in PBEsol unless another came close there, so a higher one may be the true one. Only its likeliest places were calculated, so a lower one may have been missed. At a charge of +3 it has pushed one Na so far that it may have taken that atom's site, and left that atom as the interstitial. The two may then cost less apart. Only the nearest neighbours are listed, so longer bonds may be left out."]}, "run_times": {"this_property": ["Our DFT code, r²SCAN single point (24 atoms, 36 k-points): 24 s on 4 vCPUs (AMD EPYC).", "Our DFT code, HSE06 single point (24 atoms, 16 k-points): 1.8 min on 16 vCPUs (AMD EPYC).", "Our DFT code, r²SCAN single point with band energies (24 atoms, 60 k-points, bands at 4 k-points): 10 s on 16 vCPUs (AMD EPYC).", "Our DFT code, r²SCAN DFPT Γ-point phonons, permittivity and Born charges with their ground state (24 atoms, 36 k-points, 4×4×4 k-mesh for the field's response in a reduced basis): 30 min on 16 vCPUs (AMD EPYC).", "pydefect, finite-size charge corrections, 20 runs: 2 to 4 s each on 4 vCPUs (AMD EPYC), summing to 55 s.", "Its runs, timed or not, include those on the perfect crystal, and any on an element, but not those behind its hull of competing phases."]}}